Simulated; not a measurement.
{"formula": "K2MoO3S", "space_group": "C2/m", "property": "orbital make-up of the electronic states", "method": {"name": "r²SCAN, with Löwdin's projections of the states", "program": "our DFT code", "known_error": "In our tests on 61 crystals, our DFT code and VASP agreed within 0.05 eV on a centre and 1 point on a share nine times in ten, but another choice of orbitals often changes a share by 10 to 60% of itself, and typically moves a centre by 0.1 eV, or by 0.3 for an early metal's d and 0.7 for a metal's p."}, "notes": ["Our DFT code projects the states on free atoms' orbitals, made orthogonal by Löwdin's method, and our own script averages over energy, so counts and shares are approximate.", "A shell's centre is the mean energy of the middle 80% of its filled states, over all its element's atoms, and its marks are the means around their 10% and 90% points. Its count includes its share of the bonds, so a formally empty shell has one too.", "What a shell has below the lowest energy that is counted, as in the 2s bands of N, O and F, is left out, so its count can be short.", "Energies are from the valence-band top, and states are counted down to −12 eV, or −17 for K 3p. A shell may have gaps between its marks, so its centre is a mean and needn't be a level. Weight in a distant band can pull a mark far out, and the centre too.", "The shares of the highest filled and the lowest empty state are means over any states that are degenerate with them. Those within 0.3 eV can differ, since a flatter band nearby can outweigh that state.", "The rest of the states lies in shells that aren't named, such as most elements' outer s, or in no orbital, as between the atoms. Most metals' empty p shells aren't projected on, so their neighbours' counts and shares take in part of that weight.", "The remaining notes are on the crystal's structure and ground state.", "In a wide-gap oxide of Ti, V, Nb, Ta, Mo or W, the gap in r²SCAN is typically 0 to 15% below the measured edge of absorption, by our tests."], "values": {"filled_shells": {"K 3p": {"electrons_per_atom": 6.0, "centre_eV": -12.12, "lower_mark_eV": -12.4, "upper_mark_eV": -12.0}, "Mo 4d": {"electrons_per_atom": 3.7, "centre_eV": -4.01, "lower_mark_eV": -4.8, "upper_mark_eV": -3.2}, "O 2p": {"electrons_per_atom": 4.8, "centre_eV": -2.68, "lower_mark_eV": -4.4, "upper_mark_eV": -1.3}, "S 3p": {"electrons_per_atom": 4.8, "centre_eV": -1.0, "lower_mark_eV": -2.6, "upper_mark_eV": -0.2}}, "shares_within_0.3_eV_of_the_valence_band_top_percent": {"S 3p": 81, "O 2p": 13, "Mo 4d": 2, "the rest": 3}, "shares_within_0.3_eV_of_the_conduction_band_bottom_percent": {"Mo 4d": 53, "O 2p": 28, "S 3p": 9, "the rest": 11}, "shares_of_the_highest_filled_state_percent": {"S 3p": 83, "O 2p": 14, "Mo 4d": 2, "the rest": 2}, "shares_of_the_lowest_empty_state_percent": {"Mo 4d": 53, "O 2p": 26, "S 3p": 6, "the rest": 15}}, "structure": {"cell": {"a": 12.953, "b": 6.144, "c": 7.611, "beta": 109.24}, "sites": [["K", "4i", 0.0077, 0, 0.2952], ["K", "4i", 0.3265, 0, 0.7645], ["Mo", "4i", 0.3503, 0, 0.2908], ["O", "4i", 0.4493, 0, 0.1802], ["O", "8j", 0.1343, 0.2659, 0.5699], ["S", "4i", 0.1811, 0, 0.0824]], "relaxed_in": "r²SCAN", "starting_structure": "a calculated one from the Materials Project"}, "ground_state": {"method": "r²SCAN", "program": "our DFT code", "energy_above_hull_meV_per_atom": 0, "magnetic_order": "none"}, "notes_on_the_results": {"notes": ["The highest energy at which K 3p holds most of the states is −11.95 eV, and the next band begins 0.90 eV above that."]}, "run_times": {"this_property": ["Our DFT code, r²SCAN single point with density of states (14 atoms, 100 k-points, 800-point k-mesh for the density of states): 23 s on 16 vCPUs (AMD EPYC)."]}}